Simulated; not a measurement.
{"material": "P6₃/mmc Ru(0001) on P6/mmm YSi₂(11-20)", "family": "joints between two conductors", "design": {"substrate": "YSi2 P6/mmm", "film": "Ru", "fit": 1}, "method": "One abrupt interface between two stoichiometric slabs in vacuum, at 0 K, with the film strained to the substrate. Indices are on the axes of each space group's standard setting. Each crystal was relaxed beforehand in r²SCAN+rVV10 in VASP. The learned potential PET-MAD ranked its faces and endings, and with D3 chose the arrangement, and but for magnetic metals and some other magnets set the film's thinning and inner displacements and each slab's far face, which DFT holds as they are. r²SCAN+rVV10 in our DFT code (PAW, 480 eV, dipole correction) relaxed up to 6 Å on each side of the interface, and the same atoms of each slab alone, for up to three pairs of endings. The values are those of the pair with the highest work of separation less the cost of its two cuts, which is the potential's less what the bare slabs gain in DFT.", "check_against_measurements": {"summary": "The works were compared with published values for 30 pairs. The 6 pairs of solid elements, whose values rest on estimated surface energies, were 0.27 J/m² off (root mean square), but the 24 of a metal on a carbide, nitride or boride, mostly measured as liquid drops and then raised by 28% (the median by which the solid metals' calculated surface energies exceed their liquids' measured surface tensions), were 1.3 J/m² too high on average, and their differences hardly beat predicting none (1.15 against 1.26 J/m²). The work functions of 41 faces, nearly all of elements, were 0.31 eV off, and 0.11 eV too low on average. Works between other compounds, and the distance, are unchecked. About a fifth of the library was added after this comparison: most of its magnets, ordered alloys and semimetals, every crystal of over 24 atoms, and those with Pr, Nd or a noble gas.", "properties": {"work of separation": {"bar": "missed, with an error in a change of 1.18 J/m², against a bar of 0.45 and 1.44 for predicting no change", "least_change_taken_as_resolved": "1.45 J/m²"}, "contact potential": {"bar": "missed, with an error in a change of 0.41 eV, against a bar of 0.30 and 0.82 for predicting no change", "least_change_taken_as_resolved": "0.45 eV"}}}, "warnings": ["Nothing tests how far the two crystals would react in time, or whether this interface could be grown. Other faces, endings or oxygen contents can give very different values."], "substrate": {"formula": "YSi2", "space_group": "P6/mmm", "lattice_lengths_A": [4.067, 4.067, 3.975], "face": "(11-20)", "cells_in_the_ending": 1, "outer_planes_before_relaxing": "YSi₂, YSi₂ at 2.0 Å", "on_the_relaxed_bare_face": "each element's outermost atom lies at a depth of 0.0 Å for Si and 0.3 Å for Y", "bare_work_function_eV": 3.81}, "film": {"formula": "Ru", "space_group": "P6_3/mmc", "lattice_lengths_A": [2.699, 2.699, 4.267], "face": "(0001)", "cells_in_the_ending": 1, "outer_planes_before_relaxing": "Ru, Ru at 2.1 Å", "note": "The lattice lengths are the unstrained crystal's, and the bare levels the strained film's.", "bare_work_function_eV": 5.17}, "fit": "9 cells of Ru(0001) on 2 of YSi₂(11-20), with [2-1-10] along [0001], in 56.0 Å² and 90 atoms; the film is strained by +0.4% and −1.8% in the plane and +0.5% along its normal", "values": {"work_of_separation_J_per_m2": 3.6, "shortest_distance_across_A": 2.38, "contact_potential_eV": 1.36}, "standard_errors": {}, "definitions": {"work_of_separation_J_per_m2": "The energy to part the interface into two relaxed slabs, with the film still strained.", "shortest_distance_across_A": "The shortest distance between an atom of the substrate and one of the film.", "contact_potential_eV": "The film's work function less the substrate's, on the bare faces that join."}, "search": ["the learned potential PET-MAD, with D3's dispersion, relaxed 32 placings, and has a work of separation of 3.78 J/m² for this one", "YSi₂ ends, before relaxing and in one cell of its face, in YSi₂, YSi₂ at 2.0 Å", "Ru ends, before relaxing and in one cell of its face, in Ru, Ru at 2.1 Å"], "other_endings": [], "bonding": "shortest distance across 2.38 Å (Ru–Si, the film's atom first); contacts within 1.17 times their covalent radii and 0.7 Å of both atoms' shortest: Ru–Si 25.0 per nm² at 2.38–2.92 Å, Ru–Y 12.5 per nm² at 2.80–3.11 Å", "structure": {"cell_A": [[-7.951, 0.0, 0.0], [-3.975, -7.044, 0.0], [0.0, 0.0, 36.0]], "symbols": "Y Si Si Y Si Si Y Si Si Y Si Si Y Si Si Y Si Si Y Si Si Y Si Si Y Si Si Y Si Si Y Si Si Y Si Si Ru Ru Ru Ru Ru Ru Ru Ru Ru Ru Ru Ru Ru Ru Ru Ru Ru Ru Ru Ru Ru Ru Ru Ru Ru Ru Ru Ru Ru Ru Ru Ru Ru Ru Ru Ru Ru Ru Ru Ru Ru Ru Ru Ru Ru Ru Ru Ru Ru Ru Ru Ru Ru Ru", "substrate_atoms": 36, "positions_from_the_learned_potential_A": [[-7.96, -3.51, 6.82], [-5.96, -5.81, 6.55], [-5.97, -1.22, 6.56], [-7.95, -7.04, 8.61], [-5.97, -2.31, 8.64], [-5.97, -4.72, 8.64], [-7.95, -3.52, 10.67], [-5.96, -5.88, 10.66], [-5.96, -1.16, 10.66], [-3.98, -0.0, 12.66], [-5.96, -2.35, 12.67], [-5.96, -4.68, 12.66], [-7.95, -3.52, 14.69], [-5.91, -5.83, 14.69], [-5.94, -1.26, 14.72], [-7.95, -6.94, 16.38], [-5.8, -2.3, 16.96], [-6.0, -4.75, 16.84], [-3.98, -3.51, 6.82], [-9.94, -5.81, 6.55], [-1.99, -1.22, 6.56], [-3.98, -7.04, 8.61], [-1.99, -2.31, 8.64], [-9.94, -4.72, 8.64], [-3.98, -3.52, 10.67], [-9.94, -5.88, 10.66], [-1.98, -1.16, 10.66], [-7.95, -0.01, 12.66], [-2.0, -2.35, 12.67], [-9.94, -4.68, 12.66], [-3.98, -3.53, 14.7], [-9.99, -5.83, 14.68], [-2.01, -1.26, 14.72], [-7.95, -0.13, 16.45], [-2.15, -2.3, 16.95], [-9.91, -4.76, 16.84], [-5.3, -6.81, 29.45], [-3.98, -6.01, 27.39], [-5.3, -6.8, 25.23], [-3.98, -6.01, 23.12], [-5.31, -6.79, 20.99], [-3.98, -5.96, 18.98], [-7.95, -6.81, 29.45], [-6.63, -6.01, 27.39], [-7.95, -6.8, 25.23], [-6.64, -6.0, 23.09], [-7.96, -6.82, 20.91], [-6.59, -6.02, 18.83], [-10.6, -6.81, 29.45], [-9.28, -6.01, 27.39], [-10.6, -6.8, 25.23], [-9.27, -6.0, 23.09], [-10.6, -6.79, 20.99], [-9.32, -6.02, 18.83], [-3.98, -4.46, 29.45], [-2.65, -3.66, 27.39], [-3.98, -4.45, 25.23], [-2.64, -3.66, 23.1], [-3.98, -4.44, 21.03], [-2.66, -3.7, 18.9], [-6.63, -4.46, 29.45], [-5.3, -3.66, 27.39], [-6.63, -4.45, 25.23], [-5.32, -3.66, 23.1], [-6.67, -4.45, 20.94], [-5.3, -3.7, 18.9], [-9.28, -4.46, 29.45], [-7.95, -3.66, 27.39], [-9.28, -4.45, 25.23], [-7.95, -3.66, 23.1], [-9.24, -4.45, 20.94], [-7.96, -3.58, 17.77], [-2.65, -2.11, 29.45], [-1.33, -1.31, 27.39], [-2.65, -2.1, 25.23], [-1.32, -1.32, 23.1], [-2.65, -2.1, 20.98], [-1.31, -1.28, 18.9], [-5.3, -2.11, 29.45], [-3.98, -1.31, 27.39], [-5.3, -2.1, 25.23], [-3.98, -1.31, 23.1], [-5.31, -2.1, 20.98], [-3.98, -1.41, 18.74], [-7.95, -2.11, 29.45], [-6.63, -1.31, 27.39], [-7.95, -2.1, 25.23], [-6.64, -1.32, 23.1], [-7.96, -2.14, 20.95], [-6.66, -1.28, 18.9]], "relaxed_positions_A": [[-7.96, -3.51, 6.82], [-5.96, -5.81, 6.55], [-5.97, -1.22, 6.56], [-7.95, -7.04, 8.61], [-5.97, -2.31, 8.64], [-5.97, -4.72, 8.64], [-7.95, -3.52, 10.67], [-5.96, -5.88, 10.66], [-5.96, -1.16, 10.66], [-3.98, -0.01, 12.63], [-5.96, -2.38, 12.66], [-5.97, -4.69, 12.68], [-7.96, -3.55, 14.68], [-5.93, -5.86, 14.68], [-5.94, -1.26, 14.7], [-7.96, -6.99, 16.39], [-5.9, -2.35, 16.9], [-5.93, -4.8, 16.88], [-3.98, -3.51, 6.82], [-9.94, -5.81, 6.55], [-1.99, -1.22, 6.56], [-3.98, -7.04, 8.61], [-1.99, -2.31, 8.64], [-9.94, -4.72, 8.64], [-3.98, -3.52, 10.67], [-9.94, -5.88, 10.66], [-1.98, -1.16, 10.66], [-7.95, -0.0, 12.63], [-1.98, -2.38, 12.66], [-9.95, -4.69, 12.67], [-3.98, -3.55, 14.67], [-9.98, -5.86, 14.68], [-2.02, -1.25, 14.69], [-7.96, -0.15, 16.41], [-2.08, -2.36, 16.9], [-9.96, -4.81, 16.88], [-5.32, -6.77, 29.46], [-4.0, -5.98, 27.4], [-5.32, -6.77, 25.24], [-3.98, -5.96, 23.09], [-5.3, -6.75, 20.96], [-3.98, -5.92, 18.91], [-7.97, -6.77, 29.46], [-6.65, -5.98, 27.4], [-7.97, -6.77, 25.24], [-6.63, -5.96, 23.08], [-7.96, -6.77, 20.95], [-6.61, -6.0, 18.86], [-10.62, -6.77, 29.46], [-9.3, -5.98, 27.4], [-10.62, -6.77, 25.24], [-9.27, -5.96, 23.08], [-10.62, -6.75, 20.96], [-9.3, -5.99, 18.87], [-3.99, -4.43, 29.46], [-2.67, -3.63, 27.4], [-3.99, -4.42, 25.24], [-2.64, -3.62, 23.08], [-3.99, -4.41, 21.01], [-2.66, -3.64, 18.9], [-6.64, -4.43, 29.46], [-5.32, -3.63, 27.4], [-6.65, -4.42, 25.24], [-5.31, -3.61, 23.09], [-6.67, -4.4, 20.95], [-5.29, -3.62, 18.9], [-9.29, -4.43, 29.46], [-7.97, -3.63, 27.4], [-9.3, -4.42, 25.24], [-7.95, -3.61, 23.08], [-9.25, -4.4, 20.95], [-7.95, -3.59, 17.79], [-2.67, -2.08, 29.46], [-1.34, -1.28, 27.4], [-2.67, -2.07, 25.24], [-1.32, -1.26, 23.08], [-2.65, -2.06, 20.98], [-1.32, -1.24, 18.88], [-5.32, -2.08, 29.46], [-4.0, -1.28, 27.4], [-5.32, -2.07, 25.24], [-3.98, -1.27, 23.08], [-5.32, -2.06, 20.98], [-3.97, -1.33, 18.85], [-7.97, -2.08, 29.46], [-6.65, -1.28, 27.4], [-7.97, -2.07, 25.24], [-6.63, -1.27, 23.08], [-7.96, -2.1, 20.94], [-6.64, -1.25, 18.88]], "largest_force_eV_per_A": 0.074}, "run_times": ["structure search with the learned potential PET-MAD and D3 (90 atoms): 125 s on 16 vCPUs (AMD EPYC).", "r²SCAN+rVV10 relaxation of a slab in our DFT code, 3 runs (36 to 90 atoms): 24 to 132 s each on 16 vCPUs (AMD EPYC, Intel Xeon).", "r²SCAN+rVV10 single point of a slab in our DFT code, 3 runs (36 to 90 atoms): 32 to 250 s each on 16 vCPUs (Intel Xeon)."]}